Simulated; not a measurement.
{"title": "On amorphous AlOF, one Al atom takes 1 OCH₃ in exchange for the surface's halide", "sort": "ligand exchange", "process": "A model of a step in thermal atomic layer etching. Materials and reagents are varied systematically, so this pair needn't be a known or workable etch.", "surface": "amorphous AlOF. The reacting atom is one of the top Al atoms, chosen for its bonds to F. As prepared it has 4 F and 2 O as neighbours, of which 1 F is terminal. But the starting surface here is a rebuilt form that a search found, 0.21 eV below the prepared one in r²SCAN+rVV10, in which the Al atom has 4 F and 2 O as neighbours. An O and an F have also traded sites about 5 Å from that atom, which gives 0.05 eV of that gain.", "notation": "Each energy is that of its equation's right side less the left, so it's negative where energy is released. What isn't in square brackets is a gas.", "series": [{"series": "On fluorides and fluorinated surfaces, a metal atom takes 1 OCH₃ in exchange for the surface's halide", "what_changes": "the surface", "here": "amorphous AlOF"}, {"series": "On amorphous AlOF, one Al atom takes 1 of an anionic ligand in exchange for the surface's halide", "what_changes": "the ligand", "here": "OCH₃"}, {"series": "On amorphous AlOF, one Al atom takes one OCH₃ after another", "what_changes": "their number", "here": 1}], "method": {"slab": "The slab is the lowest of 16 melts that were quenched within about 25 ps by the learned potential PET-MAD with D3(BJ). Both its sides were relaxed in r²SCAN+rVV10 before its lowest atoms were held. For this record DFT relaxed all but the 50 held atoms of the slab's 108 (Al₃₆O₃₆F₃₆), in a periodic cell of 11.80 by 11.80 Å at 90° (1.39 nm²) that is 30 Å high.", "dft": "Plane-wave PAW DFT in our DFT code, with a cutoff of 570 eV (around which the plane waves fade out), the Γ point alone, Gaussian smearing of 0.02 eV and a dipole correction. Each gas is one molecule in a box, at the same cutoff. Structures were converged on r²SCAN+rVV10's own forces, to 0.03 eV/Å unless a doubt says otherwise, by our optimiser, in which a learned potential only chooses the next point. Each energy is then a single point with a search for lower electronic states, magnetic ones included. The values in HSE06-D3(BJ), rev-vdW-DF2, RPBE and ωB97M-V are such single points on r²SCAN+rVV10's structures, and not those methods' own minima or saddles. RPBE has no dispersion term, so can put a state that dispersion binds, as it does a large adsorbed molecule, far too high.", "search": "Each changed surface was searched with the potential PET-MAD-S 1.6, learned from r²SCAN without spin, with D3(BJ) added, in 432 to 672 relaxations from random starts, short hot dynamics, ligands placed anew and hops of anions. Only forms in which every ligand is whole and bonded to the reacting atom, and no other metal atom has moved by over 1.6 Å, were counted. Those counts include a deeper search, from new starts and with more moves of anions, for the starting surface, the surface with 1 OCH₃ on its Al atom and 1 F fewer and the surface without its Al atom and 3 F. The prepared surface stays the start unless DFT puts another form over 0.1 eV lower. A further search began from a form of the state before that DFT had relaxed. The vacancy was also searched without the limit on moves. More starts were then made from these states' forms and their relatives' (with other ligands, or more or fewer, on this slab or a like one), and most were first relaxed and ranked with a second learned potential. Such a start led DFT to the given form of [the starting surface], [the surface with 1 OCH₃ on its Al atom and 1 F fewer], [the surface without its Al atom and 3 F] and [the surface without its Al atom and 3 F, with its other metal atoms free to change sites]. This record's counts and times leave out that ranking, and the starts that weren't kept. Molecules' shapes and spins were searched with the learned potential OrbMol-v2. DFT relaxed the lowest one or few of each, and its own lowest is given. A lower form may exist."}, "known_errors": ["This sort missed our check against the temperatures at which chlorosilanes and TiCl₄ begin to etch fluoride powders, which tests only an order. Over 17 cases, the energy of an atom's whole removal from one flat face in r²SCAN+rVV10 put 28 of 38 like pairs (74%) in the measured order, where the mark was 75% and chance gives 50%. Those cases rest on seven slabs, and no other ligand or sort of surface was tested.", "A search with twice the effort and another seed led DFT to a form of one of the changed surfaces over 0.1 eV lower in 11 of 46 repeated cases (by up to 1.33 eV). Those repeats were made without any deeper search. On halides, slabs with 1.5 to 2.1 times the atoms changed 12 cases' energies by 0.076 eV on average (2.1% of their mean size), and by at most 0.22. VASP, on the same structures and where it found the same total moments, changed 26 cases' energies by 0.035 eV on average (1.3% of their mean size), and by at most 0.18. A finer k-mesh changed 24 cases' energies by 0.007 eV on average (0.2% of their mean size), and by at most 0.08.", "With two or more ligands on the atom, one search alone can miss a far lower form. ", "Molecules and crystals passed our check of the changes between like cases, against measured or tabulated enthalpies, which include the vibrations that these energies lack. r²SCAN+rVV10's mean errors, with their shares of the enthalpies' mean size, were 0.17 eV (5%) for 19 sublimations of halides, 0.10 eV (9%) for 13 gaseous dimers and adducts, 0.31 eV (33%) for 9 gas reactions that each exchange two to four F for Cl (half of it from InF₃ alone) and 0.33 eV (35%) for 4 reactions that form gaseous acetylacetonates. In the first two groups its values mostly lie above the enthalpies. On r²SCAN+rVV10's structures the four shares were 4, 8, 50 and 52% in HSE06-D3(BJ); 11, 10, 39 and 46% in rev-vdW-DF2; 43, 42, 41 and 53% in RPBE; 4, 5, 35 and 24% in ωB97M-V.", "Energies are electronic ones, extrapolated to no smearing, with no zero-point, thermal or entropy terms and no spin–orbit coupling. They hold for this slab and coverage, and the slab's size wasn't varied for this case.", "These are differences between minima. No barrier was calculated, nor any decomposition of the ligands, and each gas is the one written molecule, though some would condense or form larger ones."], "doubts": ["An amorphous surface has many unlike sites, and this is one site of one small model."], "values": [{"quantity": "energy to take up the last ligand from its acid", "definition": "[the starting surface] + CH₃OH → [the surface with 1 OCH₃ on its Al atom and 1 F fewer] + HF", "eV": {"r²SCAN+rVV10": 0.06, "HSE06-D3(BJ)": -0.01, "rev-vdW-DF2": 0.04, "RPBE": 0.31, "ωB97M-V": 0.01}, "agreement": "The 4 methods with dispersion lie on both sides of zero, and span 0.07 eV. RPBE, without dispersion, has the same sign as r²SCAN+rVV10."}, {"quantity": "energy for the atom to leave with its ligands", "definition": "[the surface with 1 OCH₃ on its Al atom and 1 F fewer] → [the surface without its Al atom and 3 F] + AlF₂(OCH₃)", "eV": {"r²SCAN+rVV10": 5.99, "HSE06-D3(BJ)": 5.7, "rev-vdW-DF2": 5.01, "RPBE": 3.0, "ωB97M-V": 5.86}, "agreement": "The 4 methods with dispersion agree on the sign, and span 0.98 eV, or 16% of r²SCAN+rVV10's value. RPBE, without dispersion, has the same sign as r²SCAN+rVV10."}, {"quantity": "energy for the atom to leave as its plain halide", "definition": "[the starting surface] → [the surface without its Al atom and 3 F] + AlF₃", "eV": {"r²SCAN+rVV10": 5.57, "HSE06-D3(BJ)": 5.24, "rev-vdW-DF2": 4.59, "RPBE": 2.79, "ωB97M-V": 5.41}, "agreement": "The 4 methods with dispersion agree on the sign, and span 0.98 eV, or 18% of r²SCAN+rVV10's value. RPBE, without dispersion, has the same sign as r²SCAN+rVV10."}, {"quantity": "energy of the whole removal from this site", "definition": "[the starting surface] + CH₃OH → [the surface without its Al atom and 3 F] + AlF₂(OCH₃) + HF", "eV": {"r²SCAN+rVV10": 6.05, "HSE06-D3(BJ)": 5.69, "rev-vdW-DF2": 5.05, "RPBE": 3.31, "ωB97M-V": 5.87}, "agreement": "The 4 methods with dispersion agree on the sign, and span 1.00 eV, or 17% of r²SCAN+rVV10's value. RPBE, without dispersion, has the same sign as r²SCAN+rVV10."}, {"quantity": "energy of the vacancy's healing", "definition": "[the surface without its Al atom and 3 F] → [the surface without its Al atom and 3 F, with its other metal atoms free to change sites]", "eV": {"HSE06-D3(BJ)": -0.72, "rev-vdW-DF2": -0.57, "RPBE": -0.14, "ωB97M-V": -0.73}}, {"quantity": "dimerisation energy of the product", "definition": "2 AlF₂(OCH₃) → (AlF₂(OCH₃))₂", "eV": {"r²SCAN+rVV10": -3.26, "HSE06-D3(BJ)": -3.12, "rev-vdW-DF2": -2.92, "RPBE": -2.47, "ωB97M-V": -3.15}, "agreement": "The 4 methods with dispersion agree on the sign, and span 0.34 eV, or 10% of r²SCAN+rVV10's value. RPBE, without dispersion, has the same sign as r²SCAN+rVV10."}, {"quantity": "energy to take up the last ligand from another reagent", "definition": "[the starting surface] + Si(CH₃)₃(OCH₃) → [the surface with 1 OCH₃ on its Al atom and 1 F fewer] + SiF(CH₃)₃", "eV": {"r²SCAN+rVV10": -0.48, "HSE06-D3(BJ)": -0.51, "rev-vdW-DF2": -0.46, "RPBE": -0.31, "ωB97M-V": -0.5}, "agreement": "The 4 methods with dispersion agree on the sign, and span 0.05 eV, or 10% of r²SCAN+rVV10's value. RPBE, without dispersion, has the same sign as r²SCAN+rVV10."}, {"quantity": "energy of the whole removal from this site by that reagent", "definition": "[the starting surface] + Si(CH₃)₃(OCH₃) → [the surface without its Al atom and 3 F] + AlF₂(OCH₃) + SiF(CH₃)₃", "eV": {"r²SCAN+rVV10": 5.51, "HSE06-D3(BJ)": 5.18, "rev-vdW-DF2": 4.55, "RPBE": 2.69, "ωB97M-V": 5.36}, "agreement": "The 4 methods with dispersion agree on the sign, and span 0.96 eV, or 17% of r²SCAN+rVV10's value. RPBE, without dispersion, has the same sign as r²SCAN+rVV10."}], "notes": ["Around the vacancy, 1 of the surface's own O has changed site. That state's energy includes this, on which the methods can differ much.", "The energies of leaving and removal are to the vacancy at the atom's own site. Adding the energy of healing gives them once its neighbours have moved."], "states": {"about": "All of these are r²SCAN+rVV10's, unless a key names another method. An atom's number is its place in the cell, and a bonded neighbour is any atom within about 1.3 times the sum of the covalent radii. A slab's gap and edges are those of the whole thin slab at its k-points, surface states and underside included, so they aren't the material's own. Where a molecule has no bound empty level, its LUMO is a state of its box. The dipole is the whole cell's, and is positive where its positive end is on top. Numbers differ from state to state. Positions are those of the reacting atom, its ligands and their bonded neighbours, or of the atoms around a vacancy, with the vacuum along +z.", "each": [{"state": "the starting surface", "formula": "Al₃₆O₃₆F₃₆", "other_starts_relaxed_by_dft_lie_higher_by_eV": [0.05, 0.17, 0.21], "bonded_neighbours_Å": {"Al1": "F51 1.67, F59 1.93, F38 1.97, F57 2.10, O92 1.83, O83 1.92"}, "bonds_that_tie_it_to_the_surface_Å": {"Al1": [1.83, 1.92, 1.93, 1.97, 2.1]}, "bader_charges_e": {"Al1": 2.63}, "gap_eV": {"r²SCAN+rVV10": 4.72, "HSE06-D3(BJ)": 5.81}, "band_edges_from_the_vacuum_eV": {"r²SCAN+rVV10": {"highest_filled": -8.17, "lowest_empty": -3.46}, "HSE06-D3(BJ)": {"highest_filled": -9.03, "lowest_empty": -3.23}}, "dipole_e_Å": -0.18, "positions_Å": "Al1 8.30 4.44 13.32; F38 10.25 4.76 13.24; F51 8.59 3.05 14.20; F57 8.59 6.01 14.68; F59 6.50 4.71 13.95; O83 7.48 3.70 11.75; O92 8.21 5.95 12.31"}, {"state": "the surface with 1 OCH₃ on its Al atom and 1 F fewer", "formula": "Al₃₆CH₃O₃₇F₃₅", "other_starts_relaxed_by_dft_lie_higher_by_eV": [0.08, 0.08, 0.16, 0.16, 0.21, 0.24, 0.37], "bonded_neighbours_Å": {"Al1": "F51 1.68, F58 1.97, F38 1.98, O91 1.84, O82 1.96, O108 1.97"}, "bonds_that_tie_it_to_the_surface_Å": {"Al1": [1.84, 1.96, 1.97, 1.98]}, "ligands'_bonds_to_metal_atoms_Å": ["OCH₃: O108–Al1 1.97, O108–Al3 1.78"], "rise_from_its_starting_place_Å": 0.06, "bader_charges_e": {"Al1": 2.62, "O108": -1.45, "sum over the ligands": -0.84}, "gap_eV": {"r²SCAN+rVV10": 4.71, "HSE06-D3(BJ)": 5.8}, "band_edges_from_the_vacuum_eV": {"r²SCAN+rVV10": {"highest_filled": -7.72, "lowest_empty": -3.01}, "HSE06-D3(BJ)": {"highest_filled": -8.56, "lowest_empty": -2.77}}, "dipole_e_Å": 0.18, "positions_Å": "Al1 8.31 4.47 13.38; Al3 8.05 7.26 13.63; F38 10.26 4.69 13.19; F51 8.56 3.05 14.24; F58 6.43 4.68 13.94; O82 7.48 3.70 11.77; O91 8.22 5.96 12.30; O108 8.58 5.92 14.68; C109 8.48 5.81 16.10; H110 7.44 5.94 16.42; H111 8.82 4.82 16.40; H112 9.10 6.57 16.58"}, {"state": "CH₃OH", "formula": "CH₄O", "bonded_neighbours_Å": {"H1": "O2 0.96"}, "bader_charges_e": {"H1": 0.56, "O2": -1.11}}, {"state": "HF", "formula": "HF", "bonded_neighbours_Å": {"H1": "F2 0.92"}, "bader_charges_e": {"H1": 0.72, "F2": -0.72}}, {"state": "the surface without its Al atom and 3 F", "formula": "Al₃₅O₃₆F₃₃", "other_starts_relaxed_by_dft_lie_higher_by_eV": [0.07, 0.2, 0.29, 0.48], "bonded_neighbours_Å": {"F53": "Al2 1.87, Al7 2.02, Al22 2.11", "F55": "Al20 1.65", "O79": "Al6 1.68, Al22 1.73", "F37": "Al30 1.81, Al2 2.04", "Al22": "O79 1.73, O78 1.76, O81 1.82, O70 1.88, F53 2.11", "Al2": "O77 1.79, O100 1.83, O98 1.85, F53 1.87, F37 2.04", "Al30": "O94 1.76, O83 1.76, F37 1.81, F41 1.97, F54 2.11", "Al7": "O77 1.74, O97 1.76, O70 1.77, O83 1.82, F53 2.02"}, "gap_eV": {"r²SCAN+rVV10": 4.29, "HSE06-D3(BJ)": 5.41}, "dipole_e_Å": -0.19, "positions_Å": "Al2 20.20 7.27 13.61; Al7 21.09 7.03 10.95; Al22 18.78 5.18 10.91; Al30 23.31 5.81 12.74; F37 21.96 6.26 13.87; F53 20.14 5.91 12.34; F55 18.23 4.63 14.16; O79 19.24 3.65 11.57"}, {"state": "AlF₂(OCH₃)", "formula": "AlCH₃OF₂", "bonded_neighbours_Å": {"Al1": "F3 1.63, F2 1.64, O4 1.66"}, "bader_charges_e": {"Al1": 2.58, "F2": -0.88, "F3": -0.87, "O4": -1.43}, "homo_lumo_gap_eV": {"r²SCAN+rVV10": 5.98, "HSE06-D3(BJ)": 6.8}, "positions_Å": "Al1 8.29 7.41 8.48; F2 7.23 7.24 9.72; F3 9.47 6.30 8.31; O4 8.18 8.67 7.41; C5 7.32 9.78 7.26; H6 6.86 9.76 6.27; H7 6.53 9.79 8.02; H8 7.90 10.71 7.36"}, {"state": "AlF₃", "formula": "AlF₃", "bonded_neighbours_Å": {"Al1": "F4 1.63, F3 1.63, F2 1.63"}, "bader_charges_e": {"Al1": 2.6, "F4": -0.87}}, {"state": "the surface without its Al atom and 3 F, with its other metal atoms free to change sites", "formula": "Al₃₅O₃₆F₃₃", "other_starts_relaxed_by_dft_lie_higher_by_eV": [0.17, 0.2, 0.35, 0.63, 0.95, 1.04], "bonded_neighbours_Å": {"Al34": "F50 1.65, O79 1.75, O88 1.78, O98 1.83", "F50": "Al34 1.65", "O88": "Al34 1.78, Al7 1.92, Al2 2.00, Al22 2.03", "O79": "Al34 1.75, Al6 1.76, Al22 1.91", "Al2": "O77 1.76, O98 1.86, O88 2.00, F54 1.80, F37 1.88", "F37": "Al30 1.85, Al2 1.88", "Al20": "F40 1.66, O81 1.78, O86 1.79, O98 1.84", "Al30": "O83 1.74, O94 1.74, F37 1.85, F41 1.93, F55 2.10"}, "gap_eV": {"r²SCAN+rVV10": 4.68, "HSE06-D3(BJ)": 5.76}, "dipole_e_Å": -0.18}, {"state": "(AlF₂(OCH₃))₂", "formula": "Al₂C₂H₆O₂F₄", "bonded_neighbours_Å": {"Al1": "F3 1.64, F2 1.64, O4 1.81, O12 1.81", "Al9": "F11 1.64, F10 1.64, O12 1.81, O4 1.81"}, "bader_charges_e": {"Al1": 2.6, "Al9": 2.6, "F11": -0.88, "O12": -1.47}}, {"state": "Si(CH₃)₃(OCH₃)", "formula": "SiC₄H₁₂O", "bonded_neighbours_Å": {"Si1": "O14 1.65, C6 1.86, C10 1.87, C2 1.87"}, "bader_charges_e": {"Si1": 3.05, "C10": -0.73, "O14": -1.42}}, {"state": "SiF(CH₃)₃", "formula": "SiC₃H₉F", "bonded_neighbours_Å": {"Si1": "F2 1.61, C11 1.86, C3 1.86, C7 1.86"}, "bader_charges_e": {"Si1": 3.06, "F2": -0.88, "C11": -0.75}}]}, "run_times": ["r²SCAN+rVV10 relaxation in our DFT code, with the learned potential PET-MAD choosing the steps, 24 runs (104 to 112 atoms): 40 to 246 s each on 16 vCPUs (AMD EPYC, AMD EPYC 9755, Intel Xeon, Intel Xeon 6975P-C).", "r²SCAN+rVV10 single point in our DFT code, with a search for lower electronic states, 24 runs (104 to 112 atoms): 45 to 381 s each on 16 vCPUs (AMD EPYC, AMD EPYC 9755, Intel Xeon).", "search for low forms with the learned potential PET-MAD and D3(BJ), 9 runs (104 to 112 atoms): 757 to 4,035 s each on 16 vCPUs (AMD EPYC).", "search for low forms with the learned potential PET-MAD and D3(BJ) (108 atoms): 3,454 s on 32 vCPUs (AMD EPYC).", "rev-vdW-DF2 single point in our DFT code, with a search for lower electronic states, 4 runs (104 to 112 atoms): 74 to 78 s each on 16 vCPUs (AMD EPYC 9755).", "RPBE single point in our DFT code, with a search for lower electronic states, 4 runs (104 to 112 atoms): 40 to 61 s each on 16 vCPUs (AMD EPYC 9755).", "HSE06-D3(BJ) single point in our DFT code, with a search for lower electronic states, 4 runs (104 to 112 atoms): 12 to 21 s each on one H100.", "ωB97M-V single point in our DFT code, with a search for lower electronic states, 4 runs (104 to 112 atoms): 28 to 35 s each on one H100.", "search for a molecule's low forms with the learned potential OrbMol-v2, 7 runs (2 to 18 atoms): 9 to 62 s each on 8 vCPUs (AMD EPYC, Intel Xeon).", "r²SCAN+rVV10 relaxation of a molecule in our DFT code, with the learned potential OrbMol-v2 choosing the steps, 7 runs (2 to 18 atoms): 12 to 33 s each on 16 vCPUs (AMD EPYC).", "r²SCAN+rVV10 single point of a molecule in our DFT code, with a search for lower electronic states, 6 runs (2 to 18 atoms): 29 to 62 s each on 8 vCPUs (AMD EPYC).", "rev-vdW-DF2 single point of a molecule in our DFT code, with a search for lower electronic states, 6 runs (2 to 18 atoms): 18 to 36 s each on 8 vCPUs (AMD EPYC).", "RPBE single point of a molecule in our DFT code, with a search for lower electronic states, 6 runs (2 to 18 atoms): 9 to 18 s each on 8 vCPUs (AMD EPYC).", "HSE06-D3(BJ) single point of a molecule in our DFT code, with a search for lower electronic states, 5 runs (2 to 14 atoms): 19 to 38 s each on 8 vCPUs (AMD EPYC).", "ωB97M-V single point of a molecule in our DFT code, with a search for lower electronic states, 3 runs (2 to 6 atoms): 63 to 80 s each on 8 vCPUs (AMD EPYC).", "a run of our DFT code that needed more memory, 2 runs (8 to 14 atoms): 55 to 80 s each on 8 vCPUs (AMD EPYC).", "ωB97M-V single point of a molecule in our DFT code, with a search for lower electronic states, 4 runs (8 to 18 atoms): 14 to 20 s each on one H200.", "r²SCAN+rVV10 single point of a molecule in our DFT code, with a search for lower electronic states (16 atoms): 90 s on 16 vCPUs (Intel Xeon).", "rev-vdW-DF2 single point of a molecule in our DFT code, with a search for lower electronic states (16 atoms): 31 s on 16 vCPUs (Intel Xeon).", "RPBE single point of a molecule in our DFT code, with a search for lower electronic states (16 atoms): 19 s on 16 vCPUs (AMD EPYC).", "HSE06-D3(BJ) single point of a molecule in our DFT code, with a search for lower electronic states, 2 runs (16 to 18 atoms): 10 s each on one H200."]}